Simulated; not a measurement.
{"formula": "CuRe2O8", "space_group": "P-1", "property": "electric field gradients and quadrupole couplings", "method": {"name": "r²SCAN+U+rVV10 (U = 3 eV on Cu)", "program": "dft", "known_error": "In our tests on 74 crystals, none a known magnet or with a U, 83 quadrupole couplings lay typically 10% from the measured ones, but small ones can be far off, and in four salts with nearly degenerate d orbitals Fe's Mössbauer splittings were mostly 1.6 to 3 times too large."}, "notes": ["The gradients are for atoms at rest. Vzz is the tensor's principal value of largest size. A coupling is the size of eQVzz/h, for the isotope's tabulated quadrupole moment Q (Stone, IAEA, INDC(NDS)-0833, 2021). A site's number counts its element's sites in the structure's order. The gradients are calculated with harder PAW data than usual, which can change the gradients at elements other than Re by about a tenth.", "Spin–orbit coupling is left out, which can move the gradients at and beside Re. In our tests it moved some heavy elements' by next to nothing, and Bi's in Bi₂Se₃ by over half.", "The gradients are those of the magnetic state, whose order, uneven filling of the orbitals or slight distortion can give a site a gradient or an asymmetry that the structure's symmetry forbids. Where it makes a site's atoms differ, the largest is given. An NQR line leaves out the hyperfine field of that order, which would split it.", "The remaining notes are on the crystal's structure and ground state.", "In our tests on ten oxides and oxychlorides of divalent Cu, the gap in r²SCAN with a U missed measured ones by 0.4 eV on average, and was from 1.0 too narrow to 0.4 too wide.", "r²SCAN+U+rVV10 can choose the wrong magnetic order, or give one to a crystal that really has none.", "With a U, an order of the d orbitals can distort a crystal far more than it really does."], "caution": "Some of these results are doubtful; see the notes after them.", "values": {"sites": {"Cu": {"Vzz_1e21_V_per_m2": -22.8, "asymmetry": 0.03, "isotope": "63Cu", "quadrupole_coupling_size_MHz": 121, "highest_NQR_line_MHz": 60.6}, "Re": {"Vzz_1e21_V_per_m2": -3.57, "asymmetry": 0.79, "Vzz_axis": "at 34° to its shortest bond (to O)", "isotope": "187Re", "quadrupole_coupling_size_MHz": 167, "highest_NQR_line_MHz": 45.8}, "O1": {"Vzz_1e21_V_per_m2": 5.62, "asymmetry": 0.45, "isotope": "17O", "quadrupole_coupling_size_MHz": 3.48, "highest_NQR_line_MHz": 1.01}, "O2": {"Vzz_1e21_V_per_m2": -3.15, "asymmetry": 0.92, "isotope": "17O", "quadrupole_coupling_size_MHz": 1.95, "highest_NQR_line_MHz": 0.523}, "O3": {"Vzz_1e21_V_per_m2": 1.93, "asymmetry": 0.43, "isotope": "17O", "quadrupole_coupling_size_MHz": 1.19, "highest_NQR_line_MHz": 0.346}, "O4": {"Vzz_1e21_V_per_m2": 5.12, "asymmetry": 0.56, "isotope": "17O", "quadrupole_coupling_size_MHz": 3.17, "highest_NQR_line_MHz": 0.901}}}, "structure": {"cell": {"a": 5.171, "b": 5.228, "c": 6.946, "alpha": 91.51, "beta": 92.14, "gamma": 117.07}, "sites": [["Cu", "1a", 0, 0, 0], ["Re", "2i", 0.3338, 0.6721, 0.7436], ["O", "2i", 0.0472, 0.7191, 0.8355], ["O", "2i", 0.3023, 0.3452, 0.8108], ["O", "2i", 0.317, 0.6754, 0.4986], ["O", "2i", 0.3339, 0.0515, 0.166]], "relaxed_in": "r²SCAN+U+rVV10 (U = 3 eV on Cu)", "starting_structure": "a calculated one, made by putting other elements into a structure from the Materials Project or the Crystallography Open Database and relaxing it with the learned potential PET-OMat"}, "ground_state": {"method": "r²SCAN+U+rVV10", "program": "dft", "energy_above_hull_meV_per_atom": 0, "magnetic_order": "ferromagnetic", "kind_of_order_is_decided_in_this_method": false}, "notes_on_the_results": {"notes": ["By Löwdin's projections, Re's d orbitals hold 4.56 electrons, and dxy + dx²−y² − (dxz + dyz)/2 − dz² is −0.03, with z along the axis of Vzz. These counts move charge from anions to cations, so they compare only between sites with like neighbours, and to about 0.03 electron. A positive imbalance makes Vzz more positive, but uneven p orbitals, which aren't counted, often outweigh it.", "Where the asymmetry is near 1, Vzz's sign and axis say little.", "The remaining notes are on the crystal's structure and ground state.", "The crystal's relaxation began in space group P-3 with 11 atoms in the primitive cell, and didn't keep that symmetry.", "The magnetic order is undecided, since the lowest states are too close to rank with confidence.", "The electrons with a U may settle in several states, and this is the lowest that a search found in this cell."]}, "run_times": {"this_property": ["r²SCAN+U+rVV10 single point with electric field gradients (11 atoms, 384 k-points, spin-polarised, 800 eV cutoff): 3.0 min on 16 vCPUs (Intel Xeon).", "r²SCAN+U+rVV10 single point (11 atoms, 384 k-points, spin-polarised): 38 s on 16 vCPUs (AMD EPYC).", "Together these used 57 vCPU-minutes."]}}